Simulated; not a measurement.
{"formula": "Zn2Fe(PO4)2·4H2O", "space_group": "P2_1/c", "property": "effective masses", "method": {"name": "r²SCAN+U without spin–orbit coupling or phonons, as the bare bands' conductivity masses, averaged over each edge's carriers at 300 K", "program": "The DFT code and BoltzTraP2 26.3.1"}, "notes": ["A carrier's mass is the harmonic mean over directions.", "The distance to the next band is the least at one k-point, among the states within 0.1 eV of the edge.", "A density-of-states mass is that of one band with both spins which would hold as many carriers.", "The moments are held in their order, which a real crystal may have lost at 300 K. Another order, even of nearly the same energy, can halve or double a heavy mass.", "Values are capped at 50 mₑ. A heavier mass is only rough, and the interpolation's noise can make it far too light.", "These masses can depend strongly on the U, and with the same U two codes differed by a quarter in one of our tests. Real carriers in such a crystal may hop as small polarons, which are left out.", "Coordinates of k are in the reciprocal axes of the conventional cell.", "The remaining notes are on the crystal's structure and ground state.", "In our tests on oxides, the gap in r²SCAN with a U missed measured ones by 0.5 eV on average, and was about as often too wide as too narrow.", "r²SCAN+U can choose the wrong magnetic order, or give one to a crystal that really has none."], "caution": "Some of these results are doubtful; see the notes after them.", "values": {"electron_mass_mₑ": 0.49, "electron_masses_by_direction_mₑ": {"at 11° from c": 0.47, "along b": 0.48, "at 11° from the normal to the bc plane": 0.52}, "electron_density_of_states_mass_mₑ": 0.32, "effective_density_of_conduction_states_at_300_K_per_cm3": 4.4e+18, "conduction_bottom_at": "Γ", "distance_to_the_next_conduction_band_of_its_spin_eV": 0.66, "distance_to_the_conduction_bottom_of_the_other_spin_eV": 0.07, "hole_mass_mₑ": "over 50", "hole_masses_by_direction_mₑ": {"along b": "over 50", "along c": "over 50", "normal to the bc plane": "over 50"}, "hole_density_of_states_mass_mₑ": 20, "effective_density_of_valence_states_at_300_K_per_cm3": 2.3e+21, "valence_top_at": "zone-boundary point k = (0.5, 0.5, 0)", "distance_to_the_next_valence_band_of_its_spin_eV": 0.0, "distance_to_the_valence_top_of_the_other_spin_eV": 1.3}, "structure": {"cell": {"a": 10.266, "b": 5.076, "c": 10.583, "beta": 120.8}, "sites": [["Zn", "4e", 0.5019, 0.1868, 0.1469], ["Fe", "2a", 0, 0, 0], ["H", "4e", 0.0481, 0.2077, 0.2986], ["H", "4e", 0.0593, 0.5444, 0.1632], ["H", "4e", 0.169, 0.6053, 0.9827], ["H", "4e", 0.2401, 0.6277, 0.468], ["P", "4e", 0.3105, 0.2077, 0.3106], ["O", "4e", 0.0164, 0.1872, 0.371], ["O", "4e", 0.1422, 0.2358, 0.1907], ["O", "4e", 0.185, 0.7104, 0.5107], ["O", "4e", 0.3378, 0.1328, 0.9459], ["O", "4e", 0.351, 0.5802, 0.8479], ["O", "4e", 0.4145, 0.1609, 0.759]], "relaxed_in": "r²SCAN+U (U = 2.5 eV on Fe)", "starting_structure": "a calculated one from the Materials Project"}, "ground_state": {"method": "r²SCAN+U", "program": "dft", "energy_above_hull_meV_per_atom": 4, "magnetic_order": "ferromagnetic", "kind_of_order_is_decided_in_this_method": false}, "notes_on_the_results": {"notes": ["Holes, whose edge lies at the zone-boundary point k = (0.5, 0.5, 0): 57 mₑ along b, 380 along c and 11000 normal to the bc plane, with a harmonic mean of 150. Their density-of-states mass, that of one band with both spins which would hold as many carriers as all their valleys do, is 20.4 mₑ. Two bands of one spin meet at the edge, to within 5 meV. The other spin's edge lies about 1.30 eV lower.", "The remaining notes are on the crystal's structure and ground state.", "The magnetic order is undecided, since the lowest states are too close to rank with confidence."], "on_the_method": {"known_error": "We have no test on magnets or on bands as narrow as its holes', whose masses depend strongly on the functional and the U, and whose real carriers often hop as small polarons."}}, "run_times": {"this_property": ["r²SCAN+U single point with band energies, 8 runs (50 atoms, 96 k-points, spin-polarised): from 47 s (bands at 39 k-points) to 5.6 min (bands at 160 k-points) on 16 vCPUs, summing to 17 min.", "BoltzTraP2, band interpolation and Boltzmann transport (50 atoms, 4 bands, 239 irreducible k-points): 3 s on 4 vCPUs (Intel Xeon).", "Together these used 4.6 vCPU-hours."]}}